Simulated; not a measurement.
{"series": "Hf(MeCp)(CH3)* (MeCp is methylcyclopentadienyl, C6H7), on the clean faces of conductors", "what_changes": "the face", "about": "These values are gathered from the members' own records, and the series may have further members that aren't given here. A pair of members is compared in the methods that have both. The methods disagree on it if two put it in opposite orders, each by more than any stated margin, and it's otherwise too close to tell if one is within that margin. Signs are counted likewise. A percentage is null where the mean size is within the margin. Agreement between methods doesn't show that they're right.", "quantities": [{"quantity": "the energy of Hf(solid) + 7 CH4(g) → Hf(MeCp)(CH3)* + 9 H2(g), in eV", "methods_and_checks": ["Plane-wave PAW DFT. rev-vdW-DF2 made the structures and vibrations, from starts that learned potentials proposed, and r²SCAN+rVV10, optB88-vdW and RPBE are single points on those structures. optB88-vdW is close kin to rev-vdW-DF2, so their agreement shows little, and RPBE has no dispersion, so it binds large fragments too weakly. A star marks what is adsorbed. Each fragment is alone in its cell on a clean face, where a film that grows is crowded and rough. Energies are electronic, with no zero-point energy unless they say so. Against 9 binding energies of H, O and small molecules on Ru, Rh and Ir, derived from measurements, the mean absolute error was 0.33 eV (29% of the mean size) in rev-vdW-DF2, 0.49 (43%) in r²SCAN+rVV10, 0.33 (29%) in optB88-vdW and 0.29 (25%) in RPBE. In rev-vdW-DF2, all of them were too strong. RPBE's error is mostly that of NH₃ and two alkanes, which it binds too weakly or not at all. In rev-vdW-DF2, 7 differences between them of over 0.2 eV (0.61 on average) were 25% off, and 100% had the right sign. So rev-vdW-DF2 missed our pass mark (0.2 eV and 25%, with differences under 50% off and 85% right in sign). Trends between faces are barely tested. No measured case had a halogen, a precursor or a large ligand, or was on Mo or a compound. In all 26 whole reactions that were checked against tabulated enthalpies (of metal halides, carbonyls and RuO₄), all four methods put the way from the gaseous precursor to the film too far uphill, by a mean 1.6 to 1.9 eV a molecule (47% to 57% of the mean size). Their spread doesn't show this error, and how it's shared among the steps is unknown."], "members": [{"member": "HfN(100)", "rev-vdW-DF2": 4.83, "r²SCAN+rVV10": 5.24, "optB88-vdW": 4.63, "RPBE": 6.99}, {"member": "HfSi(210)", "rev-vdW-DF2": 4.33, "r²SCAN+rVV10": 4.94, "optB88-vdW": 4.3, "RPBE": 6.38}], "agreement": {"margin": 0.05, "all methods but RPBE": {"on_each_member's_sign": {"agree": 2, "disagree": 0}, "on_each_pair's_order": {"agree": 1, "disagree": 0}}, "all methods": {"on_each_member's_sign": {"agree": 2, "disagree": 0}, "on_each_pair's_order": {"agree": 1, "disagree": 0}}, "r²SCAN+rVV10 against rev-vdW-DF2": {"on_each_member's_sign": {"agree": 2, "disagree": 0}, "on_each_pair's_order": {"agree": 1, "disagree": 0}, "mean_difference": 0.51, "mean_absolute_difference_as_percent_of_the_mean_size": 11.1, "mean_absolute_difference_in_changes_between_members_as_percent_of_their_mean_size": 40.0}, "optB88-vdW against rev-vdW-DF2": {"on_each_member's_sign": {"agree": 2, "disagree": 0}, "on_each_pair's_order": {"agree": 1, "disagree": 0}, "mean_difference": -0.115, "mean_absolute_difference_as_percent_of_the_mean_size": 2.5, "mean_absolute_difference_in_changes_between_members_as_percent_of_their_mean_size": 34.0}, "RPBE against rev-vdW-DF2": {"on_each_member's_sign": {"agree": 2, "disagree": 0}, "on_each_pair's_order": {"agree": 1, "disagree": 0}, "mean_difference": 2.1, "mean_absolute_difference_as_percent_of_the_mean_size": 46.0, "mean_absolute_difference_in_changes_between_members_as_percent_of_their_mean_size": 22.0}}}]}